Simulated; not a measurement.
{"formula": "Ca2Cr2N3", "space_group": "C2/m", "property": "altermagnetism and spin splitting", "method": {"name": "r²SCAN", "program": "dft", "known_error": "Its classing of a given order agreed with a second analysis for all 137 antiferromagnets in our tests, so it is as sure as the calculated order and structure."}, "notes": ["In the calculated order, spins are opposed in all of the Cr–Cr pairs at 2.68 Å and in none at 3.27 Å. The real crystal's pattern can be another.", "The remaining notes are on the crystal's structure and ground state.", "r²SCAN can give a metal moments that are too large, or that the real one lacks, and can choose the wrong order.", "r²SCAN puts the magnetic metals Cr, Fe and Co too low in energy beside many of their compounds, so this crystal's energy above the hull may be too high."], "caution": "The crystal's structure or ground state is in some doubt; see the notes after the results.", "values": {"is_altermagnet": false, "largest_spin_moment_within_a_sphere_μB": 1.87}, "structure": {"cell": {"a": 10.662, "b": 3.272, "c": 5.502, "beta": 104.74}, "sites": [["Ca", "4i", 0.3847, 0, 0.6683], ["Cr", "4i", 0.1515, 0, 0.8939], ["N", "2a", 0, 0, 0], ["N", "4i", 0.278, 0, 0.2308]], "relaxed_in": "r²SCAN", "starting_structure": "a calculated one from the Alexandria database"}, "ground_state": {"method": "r²SCAN", "program": "dft", "energy_above_hull_meV_per_atom": 102, "magnetic_order": "antiferromagnetic"}, "notes_on_the_results": {"notes": ["It isn't an altermagnet, since a translation takes one spin's atoms to the other's, which makes the two spins' bands the same at every k-point. None of the orders that were searched is one.", "The remaining notes are on the crystal's structure and ground state.", "Without a U, r²SCAN may turn an insulating nitride with moments into a metal: in our tests HSE06 opened a gap of over 0.3 eV in 12 of 40 such metals."]}}